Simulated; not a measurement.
{"material": "amorphous Si₈₆C₁₄ at 2.312 g/cm³", "family": "covalent amorphous films", "design": {"base": "Si", "second": "C", "second_percent": 14, "third": null, "third_percent": 0, "fourth": null, "fourth_percent": 0, "packing": 97}, "nominal_atomic_percent": {"C": 14.0, "Si": 86.0}, "method": "One cell of this glass, which learned potentials quenched from the melt and DFT then relaxed. One cell's values scatter about the glass's. Springs hindered gas molecules from forming while it was hot, and where there is Si they also hinder any O from bonding to C or H. The density is an input. So fast a quench leaves far more dangling bonds than a real film has, and the composition may really crystallise or unmix. VASP then calculated the cells in r²SCAN+rVV10 at one k-point, without spin. A cell counts as relaxed if no force is over 0.15 eV/Å. A learned potential proposes how the ions follow a strain or a field, and directions in which it slides are pinned. That can leave one cell's modulus a fifth too high. The moduli are Voigt's averages, an upper bound. Neighbours are counted within 0.4 Å of the sum of their covalent radii but not across four-membered rings, and their means are over the atoms other than hydrogen. The mean bond length averages each kind of bond's median, and leaves out bonds to hydrogen. The formation energy is from the elements' crystals and molecules, whose runs had their own cutoff and k-meshes, with no correction. The electrons' responses are plain r²SCAN's. The spectrum is of independent electrons on a finer mesh, with the empty bands raised by HSE06's shift. The index is at 633 nm, from ε∞ in a finite field, with that spectrum's dispersion. A defect's absorption can pull a cell's index below √ε∞.", "check_against_measurements": {"summary": "Against measurements on deposited films, at their measured densities, this method's mean error, and its root-mean-square error in a change, were: Young's modulus 15% high and 31% (9 cases, and 4 with no value); index 31% high and 76% (10 cases, and 7 with no value); dielectric constant κ 4% low and 23% (13 cases, and 1 with no value). Over amorphous materials of all sorts, they were 1% high and 2% for 50 bond lengths, and 1% high and 13% for 53 coordination numbers. The index did no better than predicting no change. No formation energy or thermal conductivity was compared.", "properties": {"Young's modulus": {"bar": "missed, with an error in a change of 31%, against a bar of 22% and 143% for predicting no change", "least_change_taken_as_resolved": "37%"}, "dielectric constant κ": {"bar": "missed, with an error in a change of 23%, against a bar of 15% and 40% for predicting no change", "least_change_taken_as_resolved": "27%"}, "mean bond length": {"bar": "missed, with an error in a change of 2.7% among films, against a bar of 2% and 22% for predicting no change", "least_change_taken_as_resolved": "4%"}, "mean coordination number": {"bar": "missed, with an error in a change of 13% (15% among films), against a bar of 10% and 69% for predicting no change", "least_change_taken_as_resolved": "17%"}}, "failed": {"refractive index": "an error in a change of 76%, against a bar of 3.5% and 18% for predicting no change"}}, "atoms_in_the_cell": {"C": 14, "Si": 86}, "density_g_per_cm3": 2.312, "youngs_modulus_gpa": 125.415, "mean_coordination": 3.94, "mean_bond_length_angstrom": 2.256, "formation_energy_ev_per_atom": 0.294, "pressure_gpa": -3.939, "bulk_modulus_gpa": 71.862, "shear_modulus_gpa": 51.862, "hse06_gap_between_levels_at_gamma_ev": 0.289, "failures": ["It gave no response to a field. Its gap in r²SCAN is under 0.25 eV, which is too narrow for a finite field."], "structure_from_the_learned_potential": {"cubic_cell_side_angstrom": 12.288, "positions_angstrom": {"C": [[7.799, 7.69, 4.505], [10.901, 6.636, 4.583], [11.23, 4.759, 6.909], [10.45, 9.298, 0.602], [0.244, 5.599, 9.592], [11.702, 2.562, 9.075], [9.184, 7.216, 7.278], [9.434, 4.934, 9.301], [7.385, 7.121, 10.023], [12.226, 6.84, 0.154], [12.159, 7.726, 7.421], [1.188, 8.515, 10.236], [10.431, 7.839, 10.036], [9.036, 6.379, 0.084]], "Si": [[8.959, 10.642, 3.559], [4.087, 5.737, 10.168], [6.981, 0.945, 2.762], [6.464, 2.607, 1.055], [9.143, 4.777, 11.199], [4.601, 4.704, 6.344], [2.327, 5.265, 6.742], [0.314, 6.077, 1.86], [7.892, 9.463, 5.283], [1.982, 4.965, 9.089], [11.419, 1.787, 10.853], [10.498, 3.835, 2.039], [2.742, 1.886, 7.595], [7.117, 10.948, 2.067], [6.057, 1.069, 6.906], [12.185, 7.735, 3.58], [9.597, 0.517, 11.833], [5.421, 9.897, 3.214], [10.299, 1.41, 1.93], [4.774, 9.399, 9.224], [7.747, 6.71, 6.12], [2.777, 11.252, 11.962], [5.576, 6.72, 6.974], [9.138, 0.675, 3.874], [2.326, 0.506, 1.558], [5.32, 0.395, 10.458], [7.409, 7.296, 11.867], [0.973, 0.172, 4.403], [7.11, 9.77, 0.007], [5.289, 3.713, 10.087], [5.401, 1.34, 4.508], [9.738, 1.442, 6.228], [9.32, 10.431, 11.758], [11.786, 11.2, 8.838], [1.576, 7.784, 11.979], [6.533, 4.599, 2.263], [4.663, 2.197, 11.843], [1.368, 2.663, 9.298], [8.218, 3.932, 8.189], [7.36, 3.265, 11.242], [2.008, 4.749, 0.717], [0.807, 10.383, 10.765], [11.602, 9.517, 7.011], [0.456, 4.161, 5.868], [5.591, 9.991, 5.534], [11.576, 1.183, 7.735], [9.999, 3.754, 5.81], [7.769, 4.426, 5.923], [5.876, 3.776, 4.532], [9.935, 9.646, 9.555], [1.749, 10.83, 8.007], [2.495, 8.787, 8.83], [5.038, 10.54, 11.262], [12.013, 10.423, 0.67], [1.421, 1.247, 11.154], [5.21, 11.166, 7.501], [0.911, 1.8, 6.12], [10.87, 6.606, 6.531], [11.208, 4.416, 8.751], [2.546, 2.489, 0.454], [1.857, 9.602, 1.142], [11.337, 4.808, 4.064], [9.335, 7.148, 3.533], [7.731, 1.122, 10.322], [8.813, 5.533, 1.853], [3.107, 10.008, 3.116], [5.694, 6.57, 1.282], [0.013, 0.111, 2.097], [4.487, 7.933, 5.307], [4.828, 2.902, 7.836], [1.714, 7.517, 6.935], [10.537, 7.592, 11.982], [8.112, 1.598, 7.969], [3.495, 12.275, 8.615], [6.094, 7.693, 3.491], [10.346, 9.029, 2.496], [5.742, 7.263, 9.242], [1.026, 10.537, 5.756], [12.14, 7.44, 9.324], [1.989, 8.604, 4.776], [3.23, 0.075, 3.687], [9.012, 6.801, 9.152], [9.274, 9.12, 7.222], [0.29, 5.28, 11.449], [3.546, 6.366, 0.078], [11.026, 3.727, 12.071]]}}, "structure_relaxed_by_dft": {"cubic_cell_side_angstrom": 12.288, "positions_angstrom": {"C": [[7.792, 7.68, 4.506], [10.937, 6.684, 4.564], [11.259, 4.746, 6.871], [10.408, 9.314, 0.615], [0.267, 5.587, 9.637], [11.717, 2.56, 9.081], [9.19, 7.192, 7.267], [9.48, 4.933, 9.316], [7.396, 7.124, 10.015], [12.241, 6.855, 0.207], [12.142, 7.702, 7.441], [1.207, 8.505, 10.241], [10.429, 7.822, 10.07], [9.039, 6.354, 0.116]], "Si": [[8.901, 10.618, 3.565], [4.093, 5.732, 10.132], [6.992, 0.95, 2.722], [6.465, 2.604, 1.021], [9.152, 4.759, 11.202], [4.59, 4.699, 6.349], [2.307, 5.263, 6.723], [0.497, 6.244, 1.963], [7.864, 9.447, 5.295], [1.991, 4.953, 9.082], [11.423, 1.818, 10.872], [10.403, 3.736, 2.136], [2.738, 1.915, 7.536], [7.106, 10.967, 2.047], [6.031, 1.05, 6.904], [12.222, 7.903, 3.631], [9.583, 0.512, 11.806], [5.439, 9.922, 3.206], [10.238, 1.353, 1.912], [4.781, 9.376, 9.199], [7.748, 6.683, 6.116], [2.749, 11.276, 11.97], [5.578, 6.694, 6.968], [9.127, 0.617, 3.881], [2.316, 0.52, 1.526], [5.267, 0.418, 10.43], [7.412, 7.273, 11.866], [0.956, 0.161, 4.391], [7.071, 9.752, 0.018], [5.263, 3.694, 10.088], [5.407, 1.319, 4.479], [9.76, 1.309, 6.235], [9.275, 10.438, 11.766], [11.816, 11.207, 8.906], [1.604, 7.777, 11.976], [6.488, 4.607, 2.228], [4.626, 2.213, 11.847], [1.403, 2.658, 9.283], [8.296, 3.918, 8.11], [7.347, 3.276, 11.199], [2.046, 4.803, 0.755], [0.774, 10.338, 10.806], [11.603, 9.509, 7.046], [0.434, 4.183, 5.765], [5.557, 9.978, 5.525], [11.614, 1.168, 7.751], [9.842, 3.626, 6.279], [7.766, 4.422, 5.813], [5.836, 3.781, 4.502], [9.895, 9.611, 9.584], [1.745, 10.847, 8.006], [2.498, 8.793, 8.809], [5.002, 10.549, 11.235], [12.003, 10.399, 0.691], [1.435, 1.32, 11.176], [5.195, 11.13, 7.5], [0.886, 1.823, 6.086], [10.869, 6.583, 6.501], [11.24, 4.42, 8.756], [2.548, 2.547, 0.498], [1.856, 9.58, 1.167], [11.679, 5.058, 3.728], [9.34, 7.145, 3.538], [7.72, 1.133, 10.285], [8.787, 5.506, 1.888], [3.133, 10.03, 3.102], [5.694, 6.587, 1.256], [0.001, 0.103, 2.087], [4.501, 7.901, 5.295], [4.841, 2.898, 7.824], [1.693, 7.526, 6.927], [10.539, 7.583, 12.023], [8.095, 1.581, 7.918], [3.483, 0.015, 8.534], [6.094, 7.707, 3.479], [10.295, 9.043, 2.505], [5.753, 7.252, 9.223], [1.028, 10.539, 5.766], [12.136, 7.417, 9.348], [2.029, 8.626, 4.84], [3.223, 0.083, 3.666], [9.021, 6.782, 9.155], [9.255, 9.11, 7.231], [0.286, 5.267, 11.524], [3.575, 6.369, 0.032], [11.015, 3.723, 12.16]]}}, "run_times": ["melt and quenches on learned NEPs in LAMMPS, and an anneal on PET-MAD-S 1.6, 6 runs (100 atoms): 3,881 to 4,265 s each on 4 vCPUs (AMD EPYC).", "r²SCAN+rVV10 relaxation in VASP, 6 runs (100 atoms): 253 to 948 s each on 16 vCPUs (AMD EPYC, Intel Xeon).", "a step, with no result, 4 runs: 47 to 83 s each on 16 vCPUs (AMD EPYC, Intel Xeon).", "r²SCAN+rVV10 elastic constants in VASP, 6 runs (100 atoms): 737 to 1,546 s each on 16 vCPUs (AMD EPYC, Intel Xeon).", "HSE06 levels in VASP, 4 runs (100 atoms): 106 to 173 s each on 16 vCPUs (AMD EPYC, Intel Xeon).", "r²SCAN optical spectrum in VASP, 4 runs (100 atoms): 480 to 659 s each on 16 vCPUs (AMD EPYC)."]}